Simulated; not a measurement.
{"formula": "ScZr3Nb", "space_group": "P-1", "property": "relaxed structure and formation energy", "method": {"name": "r²SCAN", "program": "dft", "known_error": "On alloys and other crystals with few anions or none in our tests, it missed measured formation enthalpies by 0.05 eV per atom and volumes by 1.5% on average. Its competing phases and elements may have used any of our builds. Put on one zero, their energies agreed within 0.13 meV per atom in nine of ten, but about one magnetic run in fifty ended in another state."}, "notes": ["A learned potential took the relaxation's first steps, and DFT finished it. No distortion of lower symmetry was looked for, except any that an order of spins or orbitals brings, so the crystal may be unstable against one.", "The hull is built from a list of measured and predicted phases of these elements, in the same method. Most of those were relaxed by a learned potential and then loosely by DFT, which in a few left the potential's cell as it was.", "In our tests the cohesive energies of 22 transition metals missed by 0.4 eV per atom on average, and a compound carries its elements' errors in proportion.", "The states at the Fermi level are averaged over about 0.1 eV.", "A label such as Zr1 counts that element's sites, in the structure's order.", "Our list of phases has no other structure of this formula, so none was compared."], "values": {"formation_energy_eV_per_atom": 0.076, "energy_above_hull_meV_per_atom": 89, "cohesive_energy_eV_per_atom": 5.43, "band_gap_eV": 0.0, "states_at_fermi_level_per_eV_per_atom": 0.93, "unenhanced_sommerfeld_coefficient_mJ_per_K2_per_mol_of_atoms": 2.19, "density_g_per_cm3": 6.11, "volume_Å3_per_atom": 22.35, "magnetic_order": "none", "dimensions_of_bonding": 3, "is_polar": false, "nearest_neighbours_Å": {"Nb–Nb": 2.65, "Zr–Nb": 2.88, "Sc–Nb": 3.01, "Zr–Zr": 3.04}, "neighbours": {"Sc": "1 Nb at 3.01 Å, 3 Sc (1 at 3.05 and 2 at 3.11 Å) and 8 Zr at 3.19 to 3.37 Å [anticuboctahedron]", "Zr1": "1 Nb at 2.88 Å, 8 Zr at 3.04 to 3.20 Å and 2 Sc at 3.23 Å", "Zr2": "4 Nb (2 at 3.02, 1 at 3.25 and 1 at 3.36 Å), 7 Zr at 3.04 to 3.40 Å and 2 Sc at 3.19 and 3.24 Å", "Zr3": "7 Zr at 3.08 to 3.38 Å, 2 Nb at 3.13 and 3.38 Å and 4 Sc (1 at 3.33, 1 at 3.35 and 2 at 3.37 Å)", "Nb": "3 Nb (1 at 2.65 and 2 at 3.11 Å), 7 Zr at 2.88 to 3.38 Å and 1 Sc at 3.01 Å"}, "lowest_mixture_of_other_formulas": [{"formula": "ScZr8", "space_group": "P6/mmm", "share_of_atoms": 0.675, "formation_energy_eV_per_atom": -0.02, "structure_is_by_analogy": true}, {"formula": "Nb", "share_of_atoms": 0.2}, {"formula": "Sc", "share_of_atoms": 0.125}], "energy_above_that_mixture_meV_per_atom": 89}, "structure": {"cell": {"a": 3.112, "b": 7.765, "c": 10.035, "alpha": 70.39, "beta": 90.1, "gamma": 78.83}, "sites": [["Sc", "2i", 0.0552, 0.3819, 0.1574], ["Zr", "2i", 0.2514, 0.0133, 0.7465], ["Zr", "2i", 0.3417, 0.7916, 0.5456], ["Zr", "2i", 0.3611, 0.7939, 0.0676], ["Nb", "2i", 0.0488, 0.5875, 0.3643]], "relaxed_in": "r²SCAN", "before_relaxation": {"source": "a calculated one from the Alexandria database", "space_group": "P-1", "cell": {"a": 3.117, "b": 7.732, "c": 10.043, "alpha": 70.44, "beta": 89.52, "gamma": 78.49}, "sites": [["Sc", "2i", 0.0482, 0.3811, 0.1579], ["Zr", "2i", 0.2624, 0.0165, 0.747], ["Zr", "2i", 0.3379, 0.7911, 0.545], ["Zr", "2i", 0.3602, 0.7906, 0.0668], ["Nb", "2i", 0.0821, 0.5876, 0.3649]]}}, "notes_on_the_results": {"notes": ["The formation energy is relative to hcp Sc (ferromagnetic in r²SCAN, unlike the real metal; the moments lower that metal by about 40 meV per Sc atom), ω-Zr (lower in r²SCAN than its usual form) and bcc Nb.", "No lower state came from starting with parallel or opposed spins."]}, "run_times": {"relaxation_and_ground_state": ["The learned potential PET-MAD, first guess at the structure, which DFT may not use (10 atoms): 18 s on 4 vCPUs (AMD EPYC).", "r²SCAN single point (10 atoms, 48 k-points, spin-polarised): 27 s on 4 vCPUs (AMD EPYC).", "r²SCAN single point, 21 runs: from 6 s (10 atoms, 168 k-points, light settings) to 42 s (20 atoms, 90 k-points, spin-polarised, light settings) on 16 vCPUs (AMD EPYC), summing to 6.4 min.", "r²SCAN relaxation (10 atoms, 200 k-points, 7 steps): 32 s on 16 vCPUs (AMD EPYC).", "r²SCAN single point with band energies (10 atoms, 220 k-points, bands at 569 k-points): 16 s on 16 vCPUs (AMD EPYC).", "Together these used 2.0 vCPU-hours."]}}